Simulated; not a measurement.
{"material": "amorphous SiO₂/largely crystalline HfO₂ with an oxide layer of 75% In and 25% Ti", "family": "dipole layers between amorphous silica and largely crystalline hafnia", "design": {"dopant": "In", "codopant": "Ti", "share": 25}, "added_cations_1e14_per_cm2": {"In": 5.44, "Ti": 1.81}, "method": "Learned potentials made this structure. NEP89 quenched the two films, and PET-MAD relaxed them, and then, with every mass set to 25 u, melted the middle of the stack at 5000 K, held it at 3200 K for 4.5 ps, cooled it to 1400 K in 9 ps and then to 100 K, and relaxed it. r²SCAN at 500 eV (PAW, Γ point, dipole correction) then relaxed it for up to 12 steps, towards 0.12 eV/Å. Atoms tagged 0 stayed where the potentials put them, and those tagged 2 moved as one body. The undoped stacks' and crystalline oxides' values were calculated beforehand in the DFT code, with the same PAW files. A threshold shift is the vacuum step of a blank, which is the same stack with a layer of HfO₂, less this stack's.", "check_against_measurements": "This method missed its check: for six elements, differences between mean shifts were 0.32 V off, where 0.25 was allowed and predicting no change gives 0.44. That supports a large change's direction, and not its size. The other quantities are unchecked. No measured shift was compared for In. Measured with Ti alone, in other stacks: about +0.25 V for 1 nm of its oxide (Maeng et al., Applied Physics Letters 96, 082905, 2010).", "limits": "There is no silicon channel, gate metal or fixed charge, and the layer was put at the interface by hand. The potentials have no explicit long-range electrostatics. PET-MAD's energies favour large dipoles more than r²SCAN's do, so it probably exaggerates differences between layers. The slab's free faces can set its gap. The melt's height is fixed by an assumed volume for each oxide, which the added thickness mostly repeats.", "note": "This is one small glass. Its step scatters from glass to glass by 0.6 to 1.2 V, depending on the layer, so only the mean of many is a prediction. A state's shares are as the DFT code divides it among the atoms, and another division would give other shares.", "zero_of_the_shifts": "The blank only adds HfO₂ to HfO₂, which should shift nothing, yet its vacuum step lies 0.26 ± 0.05 V from that of the stack with no layer, for an unknown cause. So the zero of these shifts is unsure by about that much, and those from the blank were mostly more negative than the measured ones. This layer's mean shift is negative from the blank and positive from the stack with no layer, so the calculation doesn't show which way it moves a threshold.", "threshold_shift_of_all_cells_V": {"mean": -0.043, "standard_error": 0.065, "cells": 127, "mean_from_the_stack_with_no_layer": 0.22}, "r2SCAN": {"vacuum_step_hafnia_less_silica_eV": -1.813, "slab_gap_eV": 2.978, "highest_filled_state_shares": {"Si": 0.02, "O": 0.95, "Hf": 0.0, "In": 0.02, "Ti": 0.0}, "lowest_empty_state_shares": {"Si": 0.04, "O": 0.49, "Hf": 0.02, "In": 0.37, "Ti": 0.08}, "threshold_shift_V": -0.329, "largest_force_left_eV_per_angstrom": 0.109, "dopants": {"In": {"effective_coordination_number": 4.42, "oxygen_bond_angstrom": 2.089, "share_of_its_oxygens_on_Si": 0.59, "share_of_its_oxygens_on_Hf": 0.45}, "Ti": {"effective_coordination_number": 4.45, "oxygen_bond_angstrom": 1.866, "share_of_its_oxygens_on_Si": 0.44, "share_of_its_oxygens_on_Hf": 0.22}}, "Si_O_Si_bridges": 39, "oxygens_on_one_Si": 18, "O_O_bonds": 0}, "structure_from_the_learned_potentials": {"cell_angstrom": [10.5, 10.5, 29.0], "elements": "Si Si O O O Si O Si Si O O Si O O Si O O O O O O Si O O Si Si Si Si O O O Si O O O O Si O Si O O O O O Si O O O Si O O Si O Si O O Si O O O Si O Si O O O O O Si O Si O Hf O Hf O O O O O O O O O Hf Hf Hf Hf O O O O O O O Hf Hf Hf O O O O O Hf Hf O O O O Hf O Hf O O O Hf O Hf Hf O Hf O O Hf O O O O Hf Hf Hf O Hf O O O O O Hf O Hf O O O In O O O O O O In O O O In Ti In In O Ti O O In O", "tags": "110100111011100001001011010000100110001000000011011111000101111100111011111111111121212121222112112221222221222212122122121212212121112121111222111111111111111111111", "positions_angstrom": [[8.786, 6.191, 13.948], [5.68, 7.509, 9.522], [6.332, 1.3, 5.179], [2.696, 4.387, 12.505], [5.314, 8.679, 8.387], [4.929, 1.329, 6.033], [5.947, 9.156, 16.217], [7.511, 3.342, 10.322], [2.297, 9.556, 14.683], [9.841, 3.925, 6.906], [6.388, 9.545, 13.701], [9.098, 10.221, 15.29], [3.713, 2.714, 10.709], [1.359, 10.039, 5.426], [8.41, 9.022, 7.373], [3.289, 8.158, 5.606], [5.456, 6.79, 6.402], [6.844, 4.584, 11.068], [3.045, 9.826, 7.619], [9.927, 9.384, 6.944], [4.438, 6.542, 9.986], [8.284, 3.799, 7.368], [5.283, 0.871, 12.033], [8.936, 2.747, 10.909], [10.483, 0.13, 6.071], [10.248, 8.665, 12.947], [7.74, 1.018, 5.954], [6.879, 6.454, 7.097], [4.402, 2.863, 6.113], [0.426, 1.409, 6.941], [2.28, 0.635, 14.982], [3.821, 6.833, 6.385], [3.861, 0.31, 5.343], [6.303, 2.25, 10.076], [9.322, 3.101, 16.638], [8.003, 7.577, 6.768], [0.567, 2.962, 7.332], [3.082, 6.84, 7.864], [10.371, 2.246, 10.274], [7.867, 2.301, 6.94], [8.279, 9.181, 8.965], [9.19, 0.723, 5.2], [6.716, 6.516, 8.716], [3.444, 5.372, 5.759], [4.472, 10.071, 8.392], [1.948, 3.514, 6.758], [7.591, 2.556, 18.456], [4.37, 0.256, 9.849], [2.856, 9.693, 5.989], [8.387, 4.616, 13.586], [10.046, 0.641, 9.978], [3.376, 5.726, 9.07], [6.062, 8.238, 10.919], [0.167, 2.264, 16.156], [8.104, 3.951, 8.96], [0.556, 2.949, 8.951], [3.469, 4.04, 6.708], [1.196, 9.059, 13.547], [7.447, 10.14, 6.735], [8.839, 6.038, 15.597], [6.219, 10.38, 15.089], [3.719, 8.947, 14.199], [2.425, 3.665, 11.11], [1.093, 2.692, 11.277], [3.98, 4.497, 8.213], [5.157, 0.792, 7.567], [2.317, 4.944, 10.038], [7.791, 10.373, 11.232], [4.898, 1.616, 10.639], [7.414, 4.981, 6.672], [9.044, 9.88, 10.329], [9.993, 7.046, 13.285], [7.594, 6.469, 19.708], [0.535, 7.704, 18.26], [7.559, 1.095, 19.746], [2.461, 5.293, 19.81], [9.373, 0.101, 19.942], [7.48, 7.738, 18.124], [5.74, 0.045, 19.919], [5.659, 6.399, 15.973], [5.813, 7.879, 20.092], [9.596, 2.622, 20.085], [2.349, 9.56, 23.812], [4.182, 2.454, 18.2], [2.347, 2.876, 22.287], [2.474, 3.847, 18.3], [5.847, 8.125, 22.292], [9.342, 9.092, 18.47], [4.098, 6.721, 21.806], [5.766, 2.565, 20.206], [9.349, 9.556, 23.817], [7.597, 9.243, 22.0], [2.347, 1.5, 23.759], [9.225, 7.897, 20.136], [3.996, 10.356, 17.961], [4.1, 0.21, 23.384], [2.207, 9.028, 18.335], [9.271, 3.904, 18.58], [2.348, 6.75, 23.762], [0.598, 9.243, 21.996], [0.6, 6.722, 21.805], [4.212, 5.018, 18.014], [0.597, 3.993, 21.994], [5.848, 2.877, 22.287], [7.599, 0.209, 23.385], [2.345, 4.308, 23.813], [7.596, 6.723, 21.806], [0.618, 4.782, 18.217], [4.096, 1.472, 21.803], [7.598, 5.46, 23.385], [0.6, 1.471, 21.801], [9.348, 2.876, 22.286], [5.859, 5.331, 19.947], [5.849, 4.304, 23.816], [7.562, 10.215, 18.25], [4.097, 5.46, 23.387], [7.599, 1.472, 21.802], [5.795, 9.162, 18.431], [0.598, 5.459, 23.384], [9.348, 6.747, 23.759], [0.637, 1.15, 19.63], [4.098, 3.994, 21.999], [2.396, 7.818, 20.079], [9.348, 8.126, 22.291], [2.328, 0.013, 19.89], [4.101, 9.246, 21.995], [9.348, 1.496, 23.755], [9.35, 5.386, 19.996], [2.349, 8.126, 22.29], [4.039, 1.153, 19.728], [0.599, 0.21, 23.383], [3.099, 5.856, 15.363], [4.136, 6.466, 19.635], [10.211, 0.775, 15.741], [5.847, 9.554, 23.821], [4.091, 7.802, 18.047], [9.348, 4.306, 23.814], [2.285, 2.604, 19.997], [5.923, 3.802, 18.554], [7.645, 5.046, 18.15], [0.667, 6.35, 19.693], [5.849, 1.494, 23.754], [7.598, 3.994, 21.997], [5.845, 6.745, 23.762], [3.637, 1.378, 16.321], [0.539, 10.215, 18.153], [1.038, 2.244, 17.603], [9.933, 8.897, 11.347], [0.625, 3.121, 14.903], [3.174, 3.452, 16.137], [5.238, 1.093, 15.183], [4.009, 7.705, 15.791], [6.09, 3.672, 16.463], [7.368, 6.973, 13.658], [9.054, 8.945, 16.307], [7.864, 4.034, 15.557], [6.234, 9.811, 11.946], [6.358, 5.356, 12.778], [7.409, 7.532, 16.016], [7.699, 0.521, 15.354], [4.672, 4.805, 15.766], [5.172, 4.431, 14.083], [2.179, 8.823, 16.219], [2.169, 4.25, 14.392], [9.235, 9.607, 13.796]]}, "structure_after_r2SCAN": {"cell_angstrom": [10.5, 10.5, 29.0], "elements": "Si Si O O O Si O Si Si O O Si O O Si O O O O O O Si O O Si Si Si Si O O O Si O O O O Si O Si O O O O O Si O O O Si O O Si O Si O O Si O O O Si O Si O O O O O Si O Si O Hf O Hf O O O O O O O O O Hf Hf Hf Hf O O O O O O O Hf Hf Hf O O O O O Hf Hf O O O O Hf O Hf O O O Hf O Hf Hf O Hf O O Hf O O O O Hf Hf Hf O Hf O O O O O Hf O Hf O O O In O O O O O O In O O O In Ti In In O Ti O O In O", "tags": "110100111011100001001011010000100110001000000011011111000101111100111011111111111121212121222112112221222221222212122122121212212121112121111222111111111111111111111", "positions_angstrom": [[8.797, 6.173, 13.885], [5.679, 7.506, 9.514], [6.332, 1.3, 5.179], [2.717, 4.366, 12.457], [5.314, 8.679, 8.387], [4.929, 1.329, 6.033], [5.928, 9.173, 16.137], [7.504, 3.328, 10.309], [2.29, 9.564, 14.581], [9.841, 3.925, 6.906], [6.389, 9.522, 13.643], [9.091, 10.222, 15.202], [3.696, 2.7, 10.64], [1.359, 10.039, 5.426], [8.41, 9.022, 7.373], [3.289, 8.158, 5.606], [5.456, 6.79, 6.402], [6.811, 4.554, 11.052], [3.045, 9.826, 7.619], [9.927, 9.384, 6.944], [4.439, 6.533, 9.981], [8.284, 3.799, 7.368], [5.298, 0.912, 12.029], [8.929, 2.735, 10.902], [10.483, 0.13, 6.071], [10.248, 8.64, 12.879], [7.74, 1.018, 5.954], [6.879, 6.454, 7.097], [4.402, 2.863, 6.113], [0.426, 1.409, 6.941], [2.278, 0.65, 14.855], [3.821, 6.833, 6.385], [3.861, 0.31, 5.343], [6.302, 2.236, 10.034], [9.271, 3.07, 16.562], [8.003, 7.577, 6.768], [0.567, 2.962, 7.332], [3.082, 6.84, 7.864], [10.364, 2.242, 10.266], [7.867, 2.301, 6.94], [8.279, 9.181, 8.965], [9.19, 0.723, 5.2], [6.716, 6.516, 8.716], [3.444, 5.372, 5.759], [4.472, 10.071, 8.392], [1.948, 3.514, 6.758], [7.551, 2.541, 18.386], [4.399, 0.226, 9.865], [2.856, 9.693, 5.989], [8.373, 4.614, 13.513], [10.045, 0.64, 9.963], [3.372, 5.727, 9.063], [6.082, 8.216, 10.912], [0.131, 2.273, 16.065], [8.104, 3.951, 8.96], [0.556, 2.949, 8.951], [3.469, 4.04, 6.708], [1.198, 9.053, 13.453], [7.447, 10.14, 6.735], [8.839, 6.032, 15.532], [6.213, 10.39, 15.008], [3.711, 8.941, 14.111], [2.417, 3.654, 11.063], [1.089, 2.683, 11.266], [3.98, 4.497, 8.213], [5.157, 0.792, 7.567], [2.298, 4.949, 10.011], [7.788, 10.39, 11.209], [4.902, 1.623, 10.62], [7.414, 4.981, 6.672], [9.038, 9.882, 10.309], [10.005, 7.022, 13.219], [7.552, 6.444, 19.601], [0.507, 7.685, 18.165], [7.523, 1.065, 19.654], [2.422, 5.264, 19.713], [9.341, 0.067, 19.849], [7.454, 7.717, 18.02], [5.701, 0.008, 19.831], [5.644, 6.404, 15.894], [5.782, 7.844, 19.991], [9.561, 2.584, 19.994], [2.312, 9.507, 23.714], [4.151, 2.437, 18.102], [2.31, 2.823, 22.188], [2.434, 3.828, 18.206], [5.81, 8.072, 22.194], [9.31, 9.072, 18.38], [4.06, 6.669, 21.708], [5.717, 2.524, 20.109], [9.312, 9.503, 23.718], [7.56, 9.191, 21.901], [2.31, 1.447, 23.66], [9.191, 7.859, 20.034], [3.967, 10.344, 17.871], [4.062, 0.158, 23.285], [2.171, 9.016, 18.238], [9.231, 3.882, 18.506], [2.311, 6.698, 23.663], [0.561, 9.19, 21.898], [0.563, 6.67, 21.707], [4.178, 5.005, 17.929], [0.56, 3.941, 21.895], [5.81, 2.824, 22.188], [7.562, 0.156, 23.286], [2.308, 4.256, 23.715], [7.559, 6.671, 21.707], [0.575, 4.764, 18.133], [4.059, 1.42, 21.704], [7.561, 5.407, 23.287], [0.563, 1.419, 21.702], [9.311, 2.823, 22.188], [5.822, 5.298, 19.865], [5.812, 4.252, 23.717], [7.527, 10.201, 18.167], [4.06, 5.407, 23.289], [7.562, 1.419, 21.704], [5.764, 9.142, 18.337], [0.561, 5.406, 23.286], [9.311, 6.694, 23.661], [0.605, 1.119, 19.54], [4.061, 3.941, 21.9], [2.362, 7.784, 19.98], [9.311, 8.073, 22.192], [2.294, -0.02, 19.793], [4.064, 9.193, 21.897], [9.311, 1.443, 23.657], [9.308, 5.353, 19.914], [2.312, 8.073, 22.191], [4.006, 1.127, 19.629], [0.562, 0.158, 23.284], [3.064, 5.861, 15.315], [4.097, 6.438, 19.534], [10.208, 0.779, 15.636], [5.81, 9.501, 23.722], [4.057, 7.779, 17.948], [9.311, 4.254, 23.715], [2.258, 2.573, 19.902], [5.88, 3.78, 18.473], [7.608, 5.022, 18.06], [0.626, 6.322, 19.59], [5.812, 1.441, 23.655], [7.561, 3.941, 21.898], [5.808, 6.692, 23.663], [3.624, 1.374, 16.211], [0.503, 10.204, 18.057], [1.005, 2.235, 17.507], [9.921, 8.874, 11.29], [0.578, 3.166, 14.834], [3.153, 3.451, 16.042], [5.24, 1.111, 15.087], [3.984, 7.703, 15.706], [6.051, 3.664, 16.384], [7.388, 6.986, 13.603], [9.038, 8.955, 16.231], [7.836, 4.03, 15.478], [6.219, 9.83, 11.894], [6.326, 5.416, 12.713], [7.394, 7.541, 15.904], [7.695, 0.527, 15.265], [4.659, 4.81, 15.691], [5.159, 4.446, 14.009], [2.151, 8.848, 16.121], [2.147, 4.266, 14.33], [9.233, 9.577, 13.728]]}, "run_times": ["melt and quench of 2 cells with the learned potential PET-MAD, 64 runs (165 atoms): 2,012 to 5,506 s each on 4 vCPUs (AMD EPYC, Intel Xeon).", "r²SCAN relaxation, 127 runs (165 atoms): 102 to 1,129 s each on 16 vCPUs (AMD EPYC, Intel Xeon).", "HSE06 single point, 4 runs (165 atoms): 474 to 1,427 s each on 16 vCPUs (AMD EPYC, Intel Xeon)."]}